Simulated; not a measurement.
{"formula": "Sr2TeSe5", "space_group": "P2_12_12", "property": "refractive index and optical absorption", "method": {"name": "r²SCAN+rVV10 by independent particles, moved to HSE06's gap, without excitons, local fields, phonons or spin–orbit coupling", "program": "dft", "known_error": "In our tests on 54 crystals with direct gaps over 1.2 eV, it missed the refractive index measured below the gap by 3% on average, while Abbe numbers were about a quarter too high, and absorption near the edge was often only half the measured."}, "caution": "Some of these results are doubtful; see the notes after them.", "structure": {"cell": {"a": 12.695, "b": 16.472, "c": 4.144}, "sites": [["Sr", "4c", 0.1293, 0.1796, 0.4956], ["Sr", "4c", 0.2443, 0.9302, 0.4941], ["Te", "4c", 0.0538, 0.6232, 0.9918], ["Se", "2a", 0, 0, 0.3474], ["Se", "2b", 0, 0.5, 0.5427], ["Se", "4c", 0.0513, 0.8872, 0.0075], ["Se", "4c", 0.1022, 0.7292, 0.5403], ["Se", "4c", 0.1534, 0.3169, 0.9985], ["Se", "4c", 0.2446, 0.0698, 0.991]], "relaxed_in": "r²SCAN+rVV10", "starting_structure": "a guess, made by putting other elements into another crystal's structure, and relaxing or resizing it with learned potentials"}, "values": {"refractive_index_at_long_wavelengths": 3.74, "electronic_permittivity": 14.0, "refractive_index_at_589_nm": 4.07, "refractive_index_at_589_nm_by_polarisation": {"along a": 3.39, "along b": 4.31, "along c": 4.49}, "birefringence_at_long_wavelengths": 0.62, "birefringence_at_589_nm": 1.104, "abbe_number": null, "onset_of_direct_absorption_at_1_per_μm_eV": 0.78, "onset_above_band_gap_eV": 0.44, "onset_of_direct_absorption_at_10_per_μm_eV": 1.41, "direct_absorption_at_589_nm_per_μm": 35, "efficiency_of_an_ideal_solar_cell_0.5_μm_thick_by_direct_absorption_percent": 5.3}, "ground_state": {"method": "r²SCAN+rVV10", "program": "dft", "energy_above_hull_meV_per_atom": 0, "magnetic_order": "none"}, "notes_on_the_results": {"notes": ["Every transition is moved up by 0.33 eV, which makes the least direct gap 0.57 eV, as in HSE06. The band gap in HSE06 is 0.34 eV, and without phonons nothing is absorbed between the two.", "The transition across r²SCAN+rVV10's least direct gap, at Γ, is weak: its Kane energy 2|p|²/m is 0.04 eV, as a mean over polarisations (0.13 along a, 0.00 along b and 0.00 along c). The first transition at that point whose mean Kane energy is 1 eV or more lies 1.02 eV higher.", "Some polarisation reaches 1 per μm at 0.69 eV, and at 1.06 eV all of them do, a spread of 0.37 eV. By axis, it is first reached at 0.78 eV along a, 0.69 eV along b and 1.06 eV along c.", "Up to 8 eV, the mean ε₂, smoothed by 0.1 eV, has peaks of 15 at 2.4 eV, 13 at 3.2 eV and 8.2 at 6.7 eV.", "Light of 589 nm lies above the direct gap, so the index there is the real part of a complex one, which we haven't tested and which can change fast with the wavelength. The mean index doesn't rise from 656 nm to 486, where it is 3.84 and 3.34, so it has no Abbe number.", "Sunlight (AM1.5G) offers 68.1 mA/cm² above the band gap of 0.34 eV, of which a film 500 nm thick on a mirror, with no reflection at its front, absorbs 56.3 by direct transitions. With only the radiative loss of a perfect absorber with that gap, a film's efficiency would be 5.3%. That is as uncertain as the absorption near the edge.", "The shift exceeds the gap that it corrects, so the strength of the absorption near the edge is uncertain. If p, d or f levels of Te form a band edge, spin–orbit coupling mixes them, which can brighten a weak or forbidden transition, though not one that parity forbids, and can shrink the spread between polarisations.", "Spin–orbit coupling, which is left out, narrows the least direct gap by 0.06 eV, and may move the onsets by as much.", "The onsets share the error of HSE06's gap. In our tests on 27 semiconductors to which it gave under 1 eV, HSE06 missed the measured gap by 0.2 eV on average.", "The remaining notes are on the crystal's structure and ground state.", "The ground state's band edges weren't searched for again with spin–orbit coupling, so its gap with that may be too wide.", "In r²SCAN+rVV10, a gap as narrow as this crystal's is often half the real one, or less."]}, "run_times": {"this_property": ["HSE06 single point with band energies, 2 runs (32 atoms, 10 k-points): 86 s (bands at 8 k-points) and 90 s (bands at 5 k-points) on 32 vCPUs (AMD EPYC).", "r²SCAN+rVV10 single point with independent-particle optics (32 atoms, 60 k-points, 30-point k-mesh for the optics, 427 bands, k·p interpolation between the k-points): 2.9 min on 16 vCPUs (AMD EPYC).", "r²SCAN+rVV10 single point with independent-particle optics (32 atoms, 60 k-points, 1 k-point for the optics, 81 empty bands): 96 s on 16 vCPUs (AMD EPYC).", "Together these used 2.8 vCPU-hours."]}}